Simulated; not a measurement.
{"formula": "Ba3Zn4Ga4", "space_group": "Immm", "property": "Bader charges", "method": {"name": "r²SCAN, with Bader's analysis of the density", "program": "our DFT code", "known_error": "In our tests on over 100 crystals, our DFT code's and VASP's mean charges of an element differed by 0.01 e in the median, and by about 0.3 e at most, in perchlorates, where our DFT code's match a calculation with all the electrons."}, "notes": ["Sites are numbered by element in the order of the structure's list, and are given only where an element's atoms differ by 0.05 e or more.", "A Bader charge is not an oxidation state: in a salt it's usually smaller, and in an alloy it also counts how the atoms share the space.", "Our own script averages the atoms' charges, and gives any maximum of the density on a bond between two like atoms of a non-metal or metalloid to those atoms.", "Electrons between the atoms, as in an electride, count as an atom's unless the density has a maximum there."], "values": {"mean_charges_e": {"Ba": 1.21, "Zn": -0.29, "Ga": -0.62}, "charges_of_unlike_sites_e": {"Zn1": -0.19, "Zn2": -0.38, "Ga1": -0.71, "Ga2": -0.53}, "mean_basin_volumes_Å3": {"Ba": 28.2, "Zn": 22.4, "Ga": 26.5}}, "structure": {"cell": {"a": 4.546, "b": 4.69, "c": 26.3}, "sites": [["Ba", "2a", 0, 0, 0], ["Ba", "4j", 0.5, 0, 0.1518], ["Zn", "4i", 0, 0, 0.25], ["Zn", "4j", 0.5, 0, 0.4008], ["Ga", "4i", 0, 0, 0.451], ["Ga", "4j", 0.5, 0, 0.3004]], "relaxed_in": "r²SCAN", "starting_structure": "a calculated one from the Alexandria database"}, "ground_state": {"method": "r²SCAN", "program": "our DFT code", "energy_above_hull_meV_per_atom": 62, "magnetic_order": "none"}, "run_times": {"this_property": ["Our DFT code, r²SCAN single point with Bader charges (11 atoms, 324 k-points): 54 s on 4 vCPUs (AMD EPYC)."]}}